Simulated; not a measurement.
{"formula": "Na2LiPuCl6", "space_group": "R3", "property": "relaxed structure and formation energy", "method": {"name": "r²SCAN+U (U = 1 eV on Pu)", "program": "dft", "known_error": "On 18 oxides and halides of Np and Pu in our tests, each left out of the fit of its elements' energies, it missed measured formation enthalpies by 0.04 eV per atom on average, but, partly against estimated enthalpies, it put some halides 0.05 to 0.27 too low."}, "notes": ["A learned potential took the relaxation's first steps, and DFT finished it. No distortion of lower symmetry was looked for, except any that an order of spins or orbitals brings, so the crystal may be unstable against one.", "The values with spin–orbit coupling rest on a further run, with no atom moved and the spins started along c. All the others leave it out.", "The hull is built from a list of measured and predicted phases of these elements, in the same method. Most of those were relaxed by a learned potential and then loosely by DFT, which in a few left the potential's cell as it was.", "The energies of the metals with a U, and of O₂, F₂ and Cl₂, each have a shift that is fitted to measured formation enthalpies.", "The density takes Pu's mass number as 244.", "A label such as Na1 counts that element's sites, in the structure's order.", "The formation energy is relative to bcc Na, bcc Li, Pu's fitted energy and Cl₂'s fitted energy.", "Our list of phases has no other structure of this formula, so none was compared.", "The moments on plutonium are the spins alone, without the orbital moment, which opposes the spin and is usually as large or larger. The real moments on plutonium, and their order, may be quite different, or they may vanish. With five 5f electrons plutonium's real moment is about 1 μB at most, and with six it is zero, so a larger spin here doesn't mean a larger real moment.", "Plutonium has no stable isotope, so this crystal is radioactive.", "The formation energy isn't corrected for spin–orbit coupling.", "In our tests on NpO₂ and PuO₂, the gap in r²SCAN+U was 0.9 to 1.4 eV too narrow (against the measured gaps in McCleskey et al., J. Appl. Phys. 113, 013515, 2013).", "With spin–orbit coupling a gap in r²SCAN+U is usually too narrow, so it needn't be nearer the real one than the gap without.", "r²SCAN+U can choose the wrong magnetic order, or give one to a crystal that really has none."], "caution": "Some of these results are doubtful; see the notes after them.", "structure": {"cell": {"a": 6.89, "c": 18.507}, "sites": [["Na", "3a", 0, 0, 0], ["Na", "3a", 0, 0, 0.4974], ["Li", "3a", 0, 0, 0.2035], ["Pu", "3a", 0, 0, 0.6975], ["Cl", "9b", 0.0369, 0.6931, 0.2701], ["Cl", "9b", 0.0441, 0.3571, 0.7733]], "relaxed_in": "r²SCAN+U (U = 1 eV on Pu)", "before_relaxation": {"source": "a calculated one from the Alexandria database", "space_group": "R3", "cell": {"a": 6.931, "c": 18.782}, "sites": [["Na", "3a", 0, 0, 0], ["Na", "3a", 0, 0, 0.4967], ["Li", "3a", 0, 0, 0.204], ["Pu", "3a", 0, 0, 0.6967], ["Cl", "9b", 0.0418, 0.6965, 0.2709], ["Cl", "9b", 0.0477, 0.3511, 0.7743]]}}, "values": {"formation_energy_eV_per_atom": -2.2, "energy_above_hull_meV_per_atom": 30, "band_gap_eV": 2.05, "gap_is_direct": true, "least_direct_gap_eV": 2.05, "density_g_per_cm3": 3.34, "volume_Å3_per_atom": 25.36, "magnetic_order": "ferromagnetic", "kind_of_order_is_decided_in_this_method": false, "net_moment_μB_per_formula_unit": 5.0, "band_gap_with_spin_orbit_eV": 1.89, "dimensions_of_bonding": 3, "is_polar": true, "nearest_neighbours_Å": {"Li–Cl": 2.57, "Pu–Cl": 2.71, "Na–Cl": 2.74}, "neighbours": {"Na1": "6 Cl (3 at 2.77 and 3 at 2.86 Å) [NaCl₆ octahedron, angles 78 to 103°]", "Na2": "6 Cl (3 at 2.74 and 3 at 2.90 Å) [NaCl₆ octahedron, angles 79 to 106°]", "Li": "6 Cl (3 at 2.57 and 3 at 2.74 Å) [LiCl₆ octahedron, angles 82 to 99°]", "Pu": "6 Cl (3 at 2.71 and 3 at 2.76 Å) [PuCl₆ octahedron, angles 84 to 96°]", "Cl1": "1 Li at 2.57 Å, 1 Pu at 2.76 Å and 2 Na at 2.77 and 2.90 Å", "Cl2": "1 Pu at 2.71 Å, 1 Li at 2.74 Å and 2 Na at 2.74 and 2.86 Å"}, "shortest_distances_of_other_pairs_Å": {"Na–Pu": 3.7, "Na–Li": 3.77}, "lowest_mixture_of_other_formulas": [{"formula": "NaCl", "space_group": "Fm-3m", "share_of_atoms": 0.4, "formation_energy_eV_per_atom": -2.086, "structure_is_from": "the Materials Project"}, {"formula": "PuCl3", "space_group": "P6_3/m", "share_of_atoms": 0.4, "formation_energy_eV_per_atom": -2.461, "structure_is_from": "the Materials Project"}, {"formula": "LiCl", "space_group": "Fm-3m", "share_of_atoms": 0.2, "formation_energy_eV_per_atom": -2.059, "structure_is_from": "the Materials Project"}], "energy_above_that_mixture_meV_per_atom": 30}, "notes_on_the_results": {"notes": ["The lowest orders that were compared lie within 1 meV per magnetic atom of each other, so in this method the crystal would order only below about 10 K, if at all, unless other pairs of spins couple more strongly.", "Through its 6 Cl, Na1 shares a face with 1 Li, edges with 3 Pu, and corners with 6 Na (Na–Cl–Na 126 to 127°) and 3 Li. Through its 6 Cl, Na2 shares a face with 1 Pu, edges with 3 Li, and corners with 6 Na (Na–Cl–Na 126 to 127°) and 3 Pu. Through its 6 Cl, Li shares a face with 1 Na, edges with 3 Na, and corners with 3 Na and 6 Pu. Through its 6 Cl, Pu shares a face with 1 Na, edges with 3 Na, and corners with 3 Na and 6 Li.", "The magnetic order is undecided, since the lowest states are too close to rank with confidence.", "An order of the f orbitals strains the crystal by up to 0.2% and shifts atoms by up to 0.02 Å, which is averaged out in the structure that is given. Before that averaging, Pu has 6 Cl at 2.71 to 2.77 Å.", "Occupations of the f shells' natural orbitals, out of 1 for each spin, with U = 1 eV on Pu: Pu, majority 1.00, 0.99 × 4, 0.07 × 2 and minority 0.04 × 2, 0.03, 0.02, 0.01 × 2, 0.00. These 5f orbitals are found without spin–orbit coupling, which would mix them, so the real states are combinations of them.", "The electrons with a U may settle in several states, and this is the lowest that a search found in this cell. The orbitals with a U have less symmetry than the starting structure, and the atoms were free to follow.", "The band gap is direct, at the zone-boundary point k = (0.5, 0, 0.5). Both edges of the gap belong to the majority spin. Here k is in the reciprocal axes of the conventional cell."]}, "run_times": {"relaxation_and_ground_state": ["The learned potential PET-OMat, first guess at the structure, which DFT may not use (10 atoms): 6 s on 4 vCPUs (AMD EPYC).", "r²SCAN+U single point, 10 runs (10 atoms, spin-polarised): from 34 s (3×3×3 k-mesh, light settings) to 5.4 min (48 k-points) on 4 vCPUs (Intel Xeon), summing to 14 min.", "r²SCAN+U single point, 8 runs (20 atoms, spin-polarised): from 13 s (24 k-points, light settings) to 2.4 min (90 k-points) on 16 vCPUs, summing to 5.0 min.", "r²SCAN+U search for the lowest filling of the orbitals, 3 runs (10 atoms, spin-polarised, light settings): from 31 s (12 k-points) to 1.7 min (16 k-points) on 4 vCPUs (Intel Xeon), summing to 3.9 min.", "r²SCAN+U relaxation, 5 runs (10 atoms, spin-polarised): from 2.4 min (48 k-points, 7 steps) to 5.2 min (180 k-points, 2 steps) on 16 vCPUs (Intel Xeon), summing to 19 min.", "r²SCAN+U single point with band energies, 2 runs (10 atoms, 180 k-points, spin-polarised): 62 s (bands at 113 k-points) and 1.9 min (bands at 22 k-points) on 16 vCPUs.", "r²SCAN+U single point with band energies (10 atoms, 3×3×3 k-mesh, bands at 17 k-points, spin-polarised): 69 s on 4 vCPUs (Intel Xeon).", "r²SCAN+U+SOC single point with band energies, 2 runs (10 atoms, 3×3×3 k-mesh): 2.7 min (bands at 17 k-points) and 9.9 min (with a search for the band edges over many further k-points) on 16 vCPUs (Intel Xeon).", "Together these used 12 vCPU-hours."]}}